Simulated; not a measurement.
{"formula": "RbSr3Cu4Cl12", "space_group": "R32", "property": "relaxed structure and formation energy", "method": {"name": "r²SCAN+U+rVV10 (U = 3 eV on Cu)", "program": "dft", "known_error": "On oxides, oxysalts and halides of mono- and divalent Cu in our tests, each left out of the fit of its elements' energies, it missed measured formation enthalpies by 0.02 eV per atom on average. Its competing phases and elements may have used any of our builds. Put on one zero, their energies agreed within 0.13 meV per atom in nine of ten, but about one magnetic run in fifty ended in another state."}, "notes": ["A learned potential took the relaxation's first steps, and DFT finished it. No distortion of lower symmetry was looked for, except any that an order of spins or orbitals brings, so the crystal may be unstable against one.", "The hull is built from a list of measured and predicted phases of these elements, in the same method. Most of those were relaxed by a learned potential and then loosely by DFT, which in a few left the potential's cell as it was.", "The energies of the metals with a U, and of O₂, F₂ and Cl₂, each have a shift that is fitted to measured formation enthalpies.", "The states at the Fermi level are averaged over about 0.1 eV.", "A label such as Cu1 counts that element's sites, in the structure's order.", "The formation energy is relative to bcc Rb, fcc Sr (ferromagnetic in r²SCAN+rVV10, unlike the real metal; the moments lower that metal by about 8 meV per Sr atom), Cu's fitted energy and Cl₂'s fitted energy.", "Our list of phases has no other structure of this formula, so none was compared.", "r²SCAN+U+rVV10 can choose the wrong magnetic order, or give one to a crystal that really has none."], "caution": "Some of these results are doubtful; see the notes after them.", "values": {"formation_energy_eV_per_atom": -1.718, "energy_above_hull_meV_per_atom": 129, "band_gap_eV": 0.0, "states_at_fermi_level_per_eV_per_atom": 0.66, "unenhanced_sommerfeld_coefficient_mJ_per_K2_per_mol_of_atoms": 1.57, "density_g_per_cm3": 2.76, "volume_Å3_per_atom": 30.9, "magnetic_order": "ferromagnetic", "kind_of_order_is_decided_in_this_method": false, "net_moment_μB_per_formula_unit": 1.0, "dimensions_of_bonding": 3, "is_polar": false, "nearest_neighbours_Å": {"Cu–Cl": 2.19, "Sr–Cl": 2.85, "Rb–Cl": 3.29}, "neighbours": {"Rb": "6 Cl at 3.29 Å [distorted RbCl₆ trigonal prism]", "Sr": "6 Cl (4 at 2.85 and 2 at 2.92 Å) [SrCl₆ octahedron, angles 78 to 106°]", "Cu1 and Cu2": "3 Cl at 2.19 to 2.28 Å [CuCl₃ trigonal plane]", "Cl1 and Cl2": "1 Cu at 2.21 to 2.28 Å and 2 Sr at 2.85 to 2.92 Å", "Cl3": "1 Cu at 2.19 Å, 1 Sr at 2.85 Å and 1 Rb at 3.29 Å"}, "lowest_mixture_of_other_formulas": [{"formula": "SrCl2", "space_group": "Pnma", "share_of_atoms": 0.45, "formation_energy_eV_per_atom": -2.857, "structure_is_by_analogy": true}, {"formula": "CuCl", "space_group": "P6_3mc", "share_of_atoms": 0.3, "formation_energy_eV_per_atom": -0.717, "structure_is_from": "the Materials Project"}, {"formula": "RbCuCl3", "space_group": "I4/mcm", "share_of_atoms": 0.25, "formation_energy_eV_per_atom": -1.385, "structure_is_from": "the Materials Project"}], "energy_above_that_mixture_meV_per_atom": 129}, "structure": {"cell": {"a": 14.366, "c": 10.372}, "sites": [["Rb", "3a", 0, 0, 0], ["Sr", "9d", 0.5516, 0, 0], ["Cu", "3b", 0, 0, 0.5], ["Cu", "9e", 0.4355, 0, 0.5], ["Cl", "9e", 0.594, 0, 0.5], ["Cl", "9e", 0.846, 0, 0.5], ["Cl", "18f", 0.0326, 0.2015, 0.1819]], "relaxed_in": "r²SCAN+U+rVV10 (U = 3 eV on Cu)", "before_relaxation": {"source": "a calculated one from the Alexandria database", "space_group": "R32", "cell": {"a": 14.348, "c": 11.125}, "sites": [["Rb", "3a", 0, 0, 0], ["Sr", "9d", 0.5533, 0, 0], ["Cu", "3b", 0, 0, 0.5], ["Cu", "9e", 0.4363, 0, 0.5], ["Cl", "9e", 0.597, 0, 0.5], ["Cl", "9e", 0.845, 0, 0.5], ["Cl", "18f", 0.032, 0.2006, 0.1889]]}}, "notes_on_the_results": {"notes": ["Through its 6 Cl, Sr shares edges with 2 Sr, and corners with 6 Cu. Through its 3 Cl, Cu1 shares corners with 6 Sr. Through its 3 Cl, Cu2 shares corners with 4 Sr. That count leaves out Rb.", "The SrCl₂ in the mixture lies 9 meV per atom below a measured form, which is in space group Fm-3m (COD 1541509).", "The magnetic order is undecided, since the lowest states are too close to rank with confidence.", "Occupations of the d shells' natural orbitals, out of 1 for each spin, with U = 3 eV on Cu: Cu1, majority 1.00 × 2, 0.99 × 2, 0.98 and minority 1.00 × 2, 0.98, 0.97 × 2; Cu2, majority 1.00 × 2, 0.99 × 2, 0.98 and minority 1.00 × 2, 0.99 × 2, 0.78.", "The electrons with a U may settle in several states, and this is the lowest that a search found in this cell.", "Its Fermi level lies less than 0.1 eV below a gap of about 3.6 eV, with 1 hole between them for every 20 atoms. A functional without exact exchange, or a high symmetry, can spread out a carrier that the real crystal traps.", "The crystal comes out as a metal with its U, which suits insulators: a U favours moments, and an order of charges or orbitals that would open a gap can be missed."]}, "run_times": {"relaxation_and_ground_state": ["The learned potential PET-MAD, first guess at the structure, which DFT may not use (20 atoms): 7 s on 4 vCPUs (AMD EPYC).", "r²SCAN+U+rVV10 single point, 20 runs (spin-polarised): from 7 s (20 atoms, 28 k-points, light settings) to 2.6 min (20 atoms, 6×6×6 k-mesh) on 16 vCPUs, summing to 13 min.", "r²SCAN+U+rVV10 single point (20 atoms, 28 k-points, light settings): 31 s on 4 vCPUs (Intel Xeon).", "r²SCAN+U+rVV10 relaxation, 3 runs (spin-polarised): from 67 s (20 atoms, 4×4×4 k-mesh, 5 steps) to 83 s (40 atoms, 32 k-points, 6 steps) on 16 vCPUs (Intel Xeon), summing to 3.6 min.", "r²SCAN+U+rVV10 search for the lowest filling of the orbitals (20 atoms, 4 k-points, spin-polarised, light settings): 3.9 min on 4 vCPUs (Intel Xeon).", "r²SCAN+U+rVV10 single point with band energies, 3 runs (20 atoms, 6×6×6 k-mesh, spin-polarised): from 47 s (bands at 66 k-points) to 92 s (bands at 16 k-points) on 16 vCPUs, summing to 3.4 min.", "Together these used 5.6 vCPU-hours."]}}